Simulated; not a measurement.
{"formula": "Y6Ru5In", "space_group": "Cmmm", "property": "orbital make-up of the electronic states", "method": {"name": "r²SCAN, with Löwdin's projections of the states", "program": "our DFT code", "known_error": "In our tests on 61 crystals, our DFT code and VASP agreed within 0.05 eV on a centre and 1 point on a share nine times in ten, but another choice of orbitals often changes a share by 10 to 60% of itself, and typically moves a centre by 0.1 eV, or by 0.3 for an early metal's d and 0.7 for a metal's p."}, "notes": ["Our DFT code projects the states on free atoms' orbitals, made orthogonal by Löwdin's method, and our own script averages over energy, so counts and shares are approximate.", "A shell's centre is the mean energy of the middle 80% of its filled states, over all its element's atoms, and its marks are the means around their 10% and 90% points. Its count includes its share of the bonds, so a formally empty shell has one too.", "Energies are from the Fermi level, and states are counted down to −12 eV, or −17 for Y 4d, In 5s and In 5p. A shell may have gaps between its marks, so its centre is a mean and needn't be a level. Weight in a distant band can pull a mark far out, and the centre too.", "Densities of states are of both spins, and are converged to about 5%, except beside narrow peaks and in dips. Those at the Fermi level are averaged over about 0.1 eV, so beside a steep edge they take in its tail.", "The rest of the states lies in shells that aren't named, such as most elements' outer s, or in no orbital, as between the atoms. Most metals' empty p shells aren't projected on, so their neighbours' counts and shares take in part of that weight.", "The d shell of Y is wide enough to take in part of the neighbours' states, so its weight in the filled states and at the Fermi level can be too high.", "These states are calculated without spin–orbit coupling, which would split In 5p."], "structure": {"cell": {"a": 4.867, "b": 14.614, "c": 6.929}, "sites": [["Y", "4k", 0, 0, 0.232], ["Y", "8n", 0, 0.3269, 0.244], ["Ru", "2b", 0.5, 0, 0], ["Ru", "4i", 0, 0.1665, 0], ["Ru", "4j", 0, 0.163, 0.5], ["In", "2c", 0.5, 0, 0.5]], "relaxed_in": "r²SCAN", "starting_structure": "a calculated one from the Alexandria database"}, "values": {"filled_shells": {"Y 4d": {"electrons_per_atom": 2.0, "centre_eV": -1.86, "lower_mark_eV": -3.3, "upper_mark_eV": -0.5}, "Ru 4d": {"electrons_per_atom": 7.5, "centre_eV": -1.52, "lower_mark_eV": -2.6, "upper_mark_eV": -0.7}, "In 5s": {"electrons_per_atom": 1.1, "centre_eV": -6.06, "lower_mark_eV": -6.6, "upper_mark_eV": -2.8}, "In 5p": {"electrons_per_atom": 2.2, "centre_eV": -2.14, "lower_mark_eV": -3.6, "upper_mark_eV": -0.6}}, "states_at_the_fermi_level_per_eV_per_atom": 0.38, "mean_states_per_eV_per_atom_in_ranges_from_the_fermi_level": {"−1.5 to 0 eV": 1.5, "−0.3 to 0 eV": 0.48, "0 to 0.3 eV": 0.36, "0 to 1.5 eV": 0.46}, "shares_at_the_fermi_level_percent": {"Ru 4d": 38, "Y 4d": 36, "In 5p": 4, "In 5s": 1, "the rest": 21}, "states_at_the_fermi_level_per_eV_per_atom_of_its_element": {"Y 4d": 0.28, "Ru 4d": 0.35, "In 5s": 0.044, "In 5p": 0.2}}, "ground_state": {"method": "r²SCAN", "program": "our DFT code", "energy_above_hull_meV_per_atom": 31, "magnetic_order": "none"}, "notes_on_the_results": {"notes": ["Within 1.5 eV of the Fermi level the density of states, per eV and atom and averaged over about 0.1 eV, is highest (2.54) at −1.45 eV. It stays above half of that from −2.73 to −0.63 eV, which reaches beyond those 1.5 eV. Within 1.5 eV of the Fermi level it is lowest (0.32) at +0.90 eV."]}, "run_times": {"this_property": ["Our DFT code, r²SCAN single point with density of states (12 atoms, 320 k-points, 1,960-point k-mesh for the density of states): 55 s on 16 vCPUs (AMD EPYC)."]}}